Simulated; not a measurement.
{"formula": "Th6TcPb2", "space_group": "P-62m", "property": "Bader charges", "method": {"name": "r²SCAN, with Bader's analysis of the density", "program": "our DFT code", "known_error": "In our tests on over 100 crystals, our DFT code's and VASP's mean charges of an element differed by 0.01 e in the median, and by about 0.3 e at most, in perchlorates, where our DFT code's match a calculation with all the electrons."}, "notes": ["Sites are numbered by element in the order of the structure's list, and are given only where an element's atoms differ by 0.05 e or more.", "A Bader charge is not an oxidation state: in a salt it's usually smaller, and in an alloy it also counts how the atoms share the space.", "Our own script averages the atoms' charges, and gives any maximum of the density on a bond between two like atoms of a non-metal or metalloid to those atoms.", "Electrons between the atoms, as in an electride, count as an atom's unless the density has a maximum there.", "The values leave out spin–orbit coupling."], "values": {"mean_charges_e": {"Th": 0.82, "Tc": -1.83, "Pb": -1.54}, "charges_of_unlike_sites_e": {"Th1": 0.93, "Th2": 0.71}, "mean_basin_volumes_Å3": {"Th": 29.1, "Tc": 25.8, "Pb": 34.0}}, "structure": {"cell": {"a": 8.796, "c": 4.004}, "sites": [["Th", "3f", 0.4001, 0, 0], ["Th", "3g", 0.7602, 0, 0.5], ["Tc", "1a", 0, 0, 0], ["Pb", "2d", "1/3", "2/3", 0.5]], "relaxed_in": "r²SCAN", "starting_structure": "a calculated one from the Alexandria database"}, "ground_state": {"method": "r²SCAN", "program": "our DFT code", "energy_above_hull_meV_per_atom": 16, "magnetic_order": "none"}, "run_times": {"this_property": ["Our DFT code, r²SCAN single point with Bader charges (9 atoms, 432 k-points): 40 s on 4 vCPUs (AMD EPYC)."]}}